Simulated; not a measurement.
{"formula": "Li3Sc2PaS6", "space_group": "C2/m", "property": "magnetic ground state among collinear orders", "method": {"name": "r²SCAN", "program": "dft", "known_error": "On compounds of Ce, Yb and the actinides in our tests, it told rightly whether a magnet has a net moment or is an antiferromagnet in 29 of 41, and gave moments to 30 of 43 that have no magnetic order. Its competing phases and elements may have used any of our builds. Put on one zero, their energies agreed within 0.13 meV per atom in nine of ten, but about one magnetic run in fifty ended in another state."}, "notes": ["The moments are spins alone, and a site's is that within a sphere whose radius is about 0.4 of its atom's shortest bond.", "The values with spin–orbit coupling rest on a further run, with no atom moved and the spins started along c. All the others leave it out.", "Few compounds of Pa have been made, so a missing competing phase is likelier than usual.", "A partly filled 5f shell has several states in r²SCAN, and a calculation can end in one that is up to 0.1 eV per atom above the lowest, with another gap and another ranking of the magnetic orders.", "The moments on protactinium are the spins alone, without the orbital moment, which opposes the spin and is usually as large or larger. The real moments on protactinium, and their order, may be quite different, or they may vanish.", "r²SCAN puts the filled 5f levels of protactinium too high and the empty ones too low, which can close a gap.", "r²SCAN can give a metal moments that are too large, or that the real one lacks, and can choose the wrong order."], "caution": "Some of these results are doubtful; see the notes after them.", "structure": {"cell": {"a": 6.53, "b": 11.311, "c": 6.522, "beta": 109.42}, "sites": [["Li", "2a", 0, 0, 0], ["Li", "4g", 0, 0.3306, 0], ["Sc", "4h", 0, 0.1664, 0.5], ["Pa", "2d", 0, 0.5, 0.5], ["S", "4i", 0.2376, 0, 0.7484], ["S", "8j", 0.2452, 0.1726, 0.253]], "relaxed_in": "r²SCAN", "starting_structure": "a calculated one from the Alexandria database"}, "values": {"magnetic_order": "antiferromagnetic", "kind_of_order_is_decided_in_this_method": true, "net_moment_μB_per_formula_unit": 0.0, "site_moments_μB": {"Sc": [0.14, -0.14], "Pa": [0.92, -0.92]}, "with_spin_orbit": {"sizes_of_spin_moments_μB": {"Pa": 0.82}}, "without_it_on_the_same_k_points": {"sizes_of_spin_moments_μB": {"Pa": 0.93}}, "list_of_orders": [{"order": "the ground state's order (spins opposed in 1/4 of the Pa–Pa pairs at 6.53 Å)", "energy_meV_per_magnetic_atom": -2.8}, {"order": "parallel spins", "energy_meV_per_magnetic_atom": 0}, {"order": "spins opposed in 3/4 of the Pa–Pa pairs at 6.53 Å", "energy_meV_per_magnetic_atom": 12.5}, {"order": "spins opposed in half of the Pa–Pa pairs at 6.53 Å", "energy_meV_per_magnetic_atom": 13.5}]}, "ground_state": {"method": "r²SCAN", "program": "dft", "energy_above_hull_meV_per_atom": 41}, "notes_on_the_results": {"notes": ["By their coarse meshes of k-points, the list's energies can be several meV off.", "Spins are opposed in 1/4 of the Pa–Pa pairs at 6.53 Å and in all at 7.54 Å. The spins form alternating (001) layers, 6.2 Å apart. With its spins parallel, the net moment is 1.41 μB per formula unit, which counts the spin outside the spheres too.", "This is the lowest state found from eight collinear starts. The list's distances and energies, per Pa, are from rougher runs with fewer k-points, on the structure relaxed from parallel spins. With the full k-points, and relaxed only where that promised a gain, this state lies 12.1 meV per Pa below parallel spins. Relaxing this order promised next to no gain, so its structure is the one to which the parallel start relaxed. The list leaves out the state without moments, which lies at +230."]}}